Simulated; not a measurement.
{"formula": "Ba2SmInTe5", "space_group": "Cmc2_1", "property": "electric field gradients and quadrupole couplings", "method": {"name": "r²SCAN+rVV10", "program": "our DFT code", "known_error": "In our tests on 74 crystals, 83 quadrupole couplings of various elements lay typically 10% from the measured ones, and within 25% four times in five, though small ones can be far off."}, "notes": ["The gradients are for atoms at rest. Vzz is the tensor's principal value of largest size. A coupling is the size of eQVzz/h, for the isotope's tabulated quadrupole moment Q (Stone, IAEA, INDC(NDS)-0833, 2021). A site's number counts its element's sites in the structure's order.", "Spin–orbit coupling is left out, which can move the gradients at and beside In and Te. In our tests it moved some heavy elements' by next to nothing, and Bi's in Bi₂Se₃ by over half.", "Any hyperfine field from the 4f moments of Sm is left out.", "The remaining notes are on the crystal's structure and ground state.", "Sm is calculated as trivalent, with its 4f electrons held in the core, so their moment and levels are left out. Its PAW file is pslibrary's, regenerated with an added f projector that was set by agreement with VASP.", "Sm's empty 4f level may really lie below the conduction band, and narrow the gap.", "Without spin–orbit coupling, a narrow gap in r²SCAN+rVV10 of a compound of Sb, Te, Hg or Tl can be too wide as well as too narrow.", "With spin–orbit coupling a gap in r²SCAN+rVV10 is usually too narrow, so it needn't be nearer the real one than the gap without.", "The ground state's values with spin–orbit coupling are our DFT code's without it, plus the changes that VASP finds in r²SCAN, since our DFT code can't add it with our PAW files that hold 4f electrons in the core."], "caution": "Some of these results are doubtful; see the notes after them.", "values": {"sites": {"Ba1": {"Vzz_1e21_V_per_m2": 3.36, "asymmetry": 0.92, "isotope": "137Ba", "quadrupole_coupling_size_MHz": 19.2, "highest_NQR_line_MHz": 10.9}, "Ba2": {"Vzz_1e21_V_per_m2": -4.28, "asymmetry": 0.83, "isotope": "137Ba", "quadrupole_coupling_size_MHz": 24.4, "highest_NQR_line_MHz": 13.6}, "Sm": {"Vzz_1e21_V_per_m2": null}, "In": {"Vzz_1e21_V_per_m2": 7.87, "asymmetry": 0.93, "Vzz_axis": "towards a neighbouring Te", "isotope": "115In", "quadrupole_coupling_size_MHz": 147, "highest_NQR_line_MHz": 22.7}, "Te1": {"Vzz_1e21_V_per_m2": -33.7, "asymmetry": 0.75}, "Te2": {"Vzz_1e21_V_per_m2": -3.87, "asymmetry": 0.59}, "Te3": {"Vzz_1e21_V_per_m2": 21.8, "asymmetry": 0.24}, "Te4": {"Vzz_1e21_V_per_m2": 4.36, "asymmetry": 0.16}, "Te5": {"Vzz_1e21_V_per_m2": 41.5, "asymmetry": 0.0}}}, "structure": {"cell": {"a": 4.571, "b": 20.313, "c": 14.19}, "sites": [["Ba", "4a", 0, 0.1186, 0], ["Ba", "4a", 0, 0.1292, 0.3657], ["Sm", "4a", 0, 0.2091, 0.6646], ["In", "4a", 0, 0.4437, 0.2482], ["Te", "4a", 0, 0.0474, 0.6315], ["Te", "4a", 0, 0.2923, 0.018], ["Te", "4a", 0, 0.3107, 0.3204], ["Te", "4a", 0, 0.358, 0.6808], ["Te", "4a", 0, 0.4959, 0.9205]], "relaxed_in": "r²SCAN+rVV10", "starting_structure": "a measured one from the Crystallography Open Database"}, "ground_state": {"method": "r²SCAN+rVV10", "program": "our DFT code", "energy_above_hull_meV_per_atom": 0, "magnetic_order_without_4f_moments": "none"}, "notes_on_the_results": {"notes": ["In 10²¹ V/m², Vzz comes out as +2.05 (asymmetry 0.10) at Sm. That isn't given as a value, since the 4f electrons are frozen as a round shell, which leaves out their own gradient.", "By Löwdin's projections, In's p orbital along the axis of Vzz holds 0.55 electrons, and the two across it 0.61 each on average. These counts move charge from anions to cations, so they compare only between sites with like neighbours, and to about 0.03 electron. In our tests an imbalance of under 0.2 electron followed the gradient poorly.", "Where the asymmetry is near 1, Vzz's sign and axis say little.", "The remaining notes are on the crystal's structure and ground state.", "The ground state's band edges weren't searched for again with spin–orbit coupling, so its gap with that may be too wide."]}, "run_times": {"this_property": ["Our DFT code, r²SCAN+rVV10 single point with electric field gradients (18 atoms, 81 k-points): 35 s on 16 vCPUs (AMD EPYC).", "Our DFT code, r²SCAN+rVV10 single point (18 atoms, 81 k-points): 50 s on 16 vCPUs (AMD EPYC).", "Together these used 23 vCPU-minutes."]}}